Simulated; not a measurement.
{"formula": "InRhPuO6", "space_group": "P-31c", "property": "band gap", "method": {"name": "HSE06, without phonons or spin–orbit coupling", "program": "dft", "known_error": "We have no test on such magnets, and in our tests on four magnetic dioxides of actinides HSE06 missed the measured gap by 0.3 eV on average."}, "notes": ["Spin–orbit coupling, which is left out, splits a partly filled f shell, and may change this gap markedly.", "The remaining notes are on the crystal's structure and ground state.", "A partly filled 5f shell has several states in r²SCAN, and a calculation can end in one that is up to 0.1 eV per atom above the lowest, with another gap and another ranking of the magnetic orders.", "r²SCAN puts the filled 5f levels of plutonium too high and the empty ones too low, so the real gap may be much wider than r²SCAN's, as it was by 1.5 to 2 eV in our tests of three dioxides.", "r²SCAN can choose the wrong magnetic order, or give one to a crystal that really has none."], "caution": "Some of these results are doubtful; see the notes after them.", "structure": {"cell": {"a": 5.211, "c": 9.488}, "sites": [["In", "2b", 0, 0, 0], ["Rh", "2c", "1/3", "2/3", 0.25], ["Pu", "2d", "2/3", "1/3", 0.25], ["O", "12i", 0.0109, 0.3491, 0.1306]], "relaxed_in": "r²SCAN", "starting_structure": "a calculated one from the Alexandria database"}, "values": {"band_gap_eV": 1.8, "gap_type": "indirect", "valence_top_at": "A", "conduction_bottom_at": "L", "least_direct_gap_eV": 1.85, "least_direct_gap_at": "A", "band_gap_with_spin_orbit_eV": null}, "ground_state": {"method": "r²SCAN", "program": "dft", "energy_above_hull_meV_per_atom": 99, "band_gap_eV": 0.53, "band_gap_with_spin_orbit_eV": 0.43, "magnetic_order": "antiferromagnetic", "kind_of_order_is_decided_in_this_method": false}, "notes_on_the_results": {"notes": ["HSE06 can hold up moments and open a false gap in a compound of a 4d or 5d metal that is really a metal, as many ruthenates and molybdates are.", "HSE06 with spin–orbit coupling isn't set up here for magnets. The change that the coupling makes in r²SCAN would leave a gap of 1.70 eV, but what it does to this partly filled shell there needn't hold in HSE06.", "The remaining notes are on the crystal's structure and ground state.", "The ground state's moments on plutonium are the spins alone, without the orbital moments that spin–orbit coupling brings. The real moments on plutonium, and their order, may be quite different, or they may vanish.", "The magnetic order is undecided, since the states that were compared may fill their orbitals differently.", "A run with spin–orbit coupling can settle in several states, so it was started both afresh and from the saved density of a run without the coupling. The start from the density gives the values with the coupling, since it ended 93 meV per Pu atom below the fresh start, which had a gap of 0.11 eV. A further start, from very small moments on Pu, ended no lower. These starts can't rule out a still lower state. Each run that read the density was on the DFT code, and its time includes a repeat of the run that saved it."]}, "run_times": {"this_property": ["HSE06 single point with band energies, 2 runs (18 atoms, 48 k-points, bands at 4 k-points, spin-polarised): 3.5 to 9.5 min each on 16 vCPUs.", "PBEsol+U single point, 12 runs (18 atoms, 12 k-points, spin-polarised): 7 to 87 s each on 4 vCPUs (AMD EPYC), summing to 7.0 min.", "PBEsol+U search for the lowest filling of the orbitals (18 atoms, 12 k-points, spin-polarised, light settings): 40 s on 4 vCPUs (AMD EPYC).", "Together these used 4.0 vCPU-hours."]}}